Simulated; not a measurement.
{"formula": "Ti2NiPtSn2", "space_group": "Pm", "property": "effective masses", "method": {"name": "r²SCAN without spin–orbit coupling or phonons, as the bare bands' conductivity masses, averaged over each edge's carriers at 300 K", "program": "The DFT code and BoltzTraP2 26.3.1", "known_error": "We have no test on the edges of a gap that may lie between d levels, whose masses depend strongly on the functional."}, "notes": ["A carrier's mass is the harmonic mean over directions.", "The distance to the next band is the least at one k-point, among the states within 0.1 eV of the edge.", "Spin–orbit coupling on its heavy atoms can change the masses markedly.", "Coordinates of k are in the reciprocal axes of the conventional cell.", "The remaining notes are on the crystal's structure and ground state.", "In an intermetallic compound, boride, carbide or silicide of a transition metal, the gap in r²SCAN can be too wide as well as too narrow."], "values": {"electron_mass_mₑ": 1.2, "electron_masses_by_direction_mₑ": {"at 4° from the normal to the bc plane": 0.81, "along b": 1.3, "at 4° from c": 1.8}, "electron_density_of_states_mass_mₑ": 1.1, "effective_density_of_conduction_states_at_300_K_per_cm3": 3e+19, "conduction_bottom_at": "zone-boundary point k = (0.5, 0.5, −0.5)", "distance_to_the_next_conduction_band_eV": 0.24, "hole_mass_mₑ": 1.8, "hole_masses_by_direction_mₑ": {"along b": 1.2, "along a": 1.5, "normal to the ab plane": 9.4}, "hole_density_of_states_mass_mₑ": 2.9, "effective_density_of_valence_states_at_300_K_per_cm3": 1.2e+20, "valence_top_at": "Γ", "distance_to_the_next_valence_band_eV": 0.0}, "structure": {"cell": {"a": 7.426, "b": 4.276, "c": 14.199, "beta": 99.83}, "sites": [["Ti", "1a", 0, 0, 0], ["Ti", "1a", 0.2443, 0, 0.7514], ["Ti", "1a", 0.4924, 0, 0.502], ["Ti", "1a", 0.7455, 0, 0.2429], ["Ti", "1b", 0.0009, 0.5, 0.5023], ["Ti", "1b", 0.2437, 0.5, 0.2429], ["Ti", "1b", 0.4983, 0.5, 0.0023], ["Ti", "1b", 0.7536, 0.5, 0.7538], ["Ni", "1a", 0.1845, 0, 0.5647], ["Ni", "1a", 0.6855, 0, 0.0619], ["Ni", "1a", 0.9387, 0, 0.8153], ["Ni", "1b", 0.1849, 0.5, 0.0607], ["Pt", "1a", 0.431, 0, 0.3083], ["Pt", "1b", 0.4354, 0.5, 0.8145], ["Pt", "1b", 0.6852, 0.5, 0.5655], ["Pt", "1b", 0.9346, 0.5, 0.3087], ["Sn", "1a", 0.1232, 0, 0.3817], ["Sn", "1a", 0.3694, 0, 0.1159], ["Sn", "1a", 0.6367, 0, 0.88], ["Sn", "1a", 0.8852, 0, 0.6315], ["Sn", "1b", 0.1141, 0.5, 0.878], ["Sn", "1b", 0.36, 0.5, 0.6233], ["Sn", "1b", 0.622, 0.5, 0.3751], ["Sn", "1b", 0.8705, 0.5, 0.1159]], "relaxed_in": "r²SCAN", "starting_structure": "a calculated one from the Open Quantum Materials Database"}, "ground_state": {"method": "r²SCAN", "program": "dft", "energy_above_hull_meV_per_atom": 16, "magnetic_order": "none"}, "run_times": {"this_property": ["r²SCAN single point with band energies, 6 runs (24 atoms, 60 k-points): from 33 s (bands at 39 k-points) to 3.9 min (bands at 320 k-points) on 16 vCPUs (AMD EPYC), summing to 13 min.", "BoltzTraP2, band interpolation and Boltzmann transport (24 atoms, 11 bands, 633 irreducible k-points): 18 s on 4 vCPUs (Intel Xeon).", "Together these used 3.5 vCPU-hours."]}}